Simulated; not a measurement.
{"formula": "GdV2Al20", "space_group": "Fd-3m", "property": "magnetic moments under pressure", "method": {"name": "r²SCAN, from cells of slightly less and more volume with the shape and atoms relaxed, at 0 K", "program": "dft", "known_error": "In our tests of r²SCAN on three strongly magnetic metals, the net moment's fall with pressure was within 12% of the measured one in two of them, but three times too small in YFe₂, and in 29 crystals whose d ln m/d ln V was 1 or more, another meta-GGA found no magnetic order in half, and typically differed by a factor of two in the rest."}, "notes": ["The remaining notes are on the crystal's structure and ground state.", "r²SCAN can choose the wrong magnetic order in a metal."], "caution": "The crystal's structure or ground state is in some doubt; see the notes after the results.", "values": {"log_moment_slope_with_log_volume": 0.03, "hydrostatic_bulk_modulus_GPa": 100}, "structure": {"origin_choice": 2, "cell": {"a": 14.405}, "sites": [["Gd", "8a", 0.125, 0.125, 0.125], ["V", "16d", 0.5, 0.5, 0.5], ["Al", "16c", 0, 0, 0], ["Al", "48f", 0.4869, 0.125, 0.125], ["Al", "96g", 0.0588, 0.0588, 0.3257]], "relaxed_in": "r²SCAN", "starting_structure": "a calculated one from the Open Quantum Materials Database"}, "ground_state": {"method": "r²SCAN", "program": "dft", "energy_above_hull_meV_per_atom": 0, "magnetic_order": "antiferromagnetic", "kind_of_order_is_decided_in_this_method": false}, "notes_on_the_results": {"notes": ["With 2% less and more volume (steps of 0.02 in ln V), and the shape and atoms relaxed, in the same magnetic order, the pressure changes by +2.09 and −1.92 GPa, which is a bulk modulus of 100 GPa.", "The integral of the spin density's size, which is 0.33 μB per atom, changes by −0.05% when squeezed and by +0.05% when stretched, so d ln m/d ln V is 0.03.", "The remaining notes are on the crystal's structure and ground state.", "The magnetic order is undecided, since the lowest states are too close to rank with confidence."]}, "run_times": {"this_property": ["r²SCAN relaxation in a fixed cell, 6 runs (92 atoms, 64 k-points, spin-polarised): from 4.3 min (1 step) to 7.8 min (3 steps) on 16 vCPUs (AMD EPYC), summing to 37 min."]}}